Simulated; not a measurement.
{"formula": "CsIn2NpI6", "space_group": "R3", "property": "effective masses", "method": {"name": "r²SCAN+rVV10 without spin–orbit coupling or phonons, as the bare bands' conductivity masses, averaged over each edge's carriers at 300 K", "program": "The DFT code and BoltzTraP2 26.3.1", "known_error": "We have no test on magnets or on bands as narrow as its electrons', whose masses depend strongly on the functional, and whose real carriers often hop as small polarons."}, "notes": ["A carrier's mass is the harmonic mean over directions.", "The distance to the next band is the least at one k-point, among the states within 0.1 eV of the edge.", "A density-of-states mass is that of one band with both spins which would hold as many carriers.", "The moments are held in their order, which a real crystal may have lost at 300 K. Another order, even of nearly the same energy, can halve or double a heavy mass.", "Values are capped at 50 mₑ. A heavier mass is only rough, and the interpolation's noise can make it far too light.", "In reality an actinide's 5f bands are much changed by spin–orbit coupling and by correlation, which are left out, so the figures for any edge that is made of them are only a rough guide.", "Coordinates of k are in the reciprocal axes of the conventional cell.", "The remaining notes are on the crystal's structure and ground state.", "A partly filled 5f shell has several states in r²SCAN, and a calculation can end in one that is up to 0.1 eV per atom above the lowest, with another gap and another ranking of the magnetic orders.", "The ground state's moments on neptunium are the spins alone, without the orbital moments that spin–orbit coupling brings. The real moments on neptunium, and their order, may be quite different, or they may vanish.", "r²SCAN puts the filled 5f levels of neptunium too high and the empty ones too low, so the real gap may be much wider than r²SCAN's, as it was by 1.5 to 2 eV in our tests of three dioxides.", "r²SCAN+rVV10 can choose the wrong magnetic order, or give one to a crystal that really has none."], "caution": "Some of these results are doubtful; see the notes after them.", "values": {"electron_mass_mₑ": "over 50", "electron_masses_by_direction_mₑ": {"in the ab plane": "over 50", "along c": "over 50"}, "electron_density_of_states_mass_mₑ": 16, "effective_density_of_conduction_states_at_300_K_per_cm3": 1.6e+21, "conduction_bottom_at": "zone-boundary point k = (0, 0, 1.5)", "distance_to_the_next_conduction_band_of_its_spin_eV": 0.05, "distance_to_the_conduction_bottom_of_the_other_spin_eV": 0.78, "hole_mass_mₑ": 0.73, "hole_masses_by_direction_mₑ": {"in the ab plane": 0.67, "along c": 0.9}, "hole_density_of_states_mass_mₑ": 0.43, "effective_density_of_valence_states_at_300_K_per_cm3": 7.1e+18, "valence_top_at": "Γ", "distance_to_the_next_valence_band_of_its_spin_eV": 0.21, "distance_to_the_valence_top_of_the_other_spin_eV": 0.14}, "structure": {"cell": {"a": 8.633, "c": 22.414}, "sites": [["Cs", "3a", 0, 0, 0], ["In", "3a", 0, 0, 0.2022], ["In", "3a", 0, 0, 0.726], ["Np", "3a", 0, 0, 0.5293], ["I", "9b", 0.0519, 0.3576, 0.1175], ["I", "9b", 0.0939, 0.7359, 0.2862]], "relaxed_in": "r²SCAN+rVV10", "starting_structure": "a calculated one from the Alexandria database"}, "ground_state": {"method": "r²SCAN+rVV10", "program": "dft", "energy_above_hull_meV_per_atom": 75, "magnetic_order": "ferromagnetic", "kind_of_order_is_decided_in_this_method": false}, "notes_on_the_results": {"notes": ["Electrons, whose edge lies at the zone-boundary point k = (0, 0, 1.5): 350 mₑ in the ab plane and 110 along c, with a harmonic mean of 200. Their density-of-states mass, that of one band with both spins which would hold as many carriers as all their valleys do, is 15.8 mₑ. At the edge's own wavevector, the next band of its spin lies 0.08 eV higher. Among the states within 0.1 eV of the edge, that vertical distance falls to about 0.05 eV. The other spin's edge lies about 0.78 eV higher.", "HSE06 puts the conduction bottom at zone-boundary point k = (0.5, 0, 0.5), so the electrons' masses may differ from these.", "The gap of these bands, 1.59 eV, is well under HSE06's, 2.67, so their edges may be other states than the real ones, or have other shapes.", "The remaining notes are on the crystal's structure and ground state.", "The magnetic order is undecided, since the lowest states are too close to rank with confidence. The spins lie 8.6 Å or more apart and hardly couple, so they would be paramagnetic at all but the lowest temperatures.", "The gap depends on the order: in r²SCAN+rVV10 and on the same k-points, another state, with opposed spins and no net moment, has a gap that is 0.06 eV wider."]}, "run_times": {"this_property": ["r²SCAN+rVV10 single point with band energies, 6 runs (10 atoms, 128 k-points, spin-polarised): from 3.1 min (bands at 1 k-point) to 7.5 min (bands at 320 k-points) on 16 vCPUs (Intel Xeon), summing to 30 min.", "BoltzTraP2, band interpolation and Boltzmann transport (10 atoms, 8 bands, 114 irreducible k-points): 4 s on 4 vCPUs (Intel Xeon).", "Together these used 7.9 vCPU-hours."]}}